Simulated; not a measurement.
{"formula": "Hg2AsCl", "space_group": "Pmma", "property": "orbital make-up of the electronic states", "method": {"name": "r²SCAN+rVV10, with Löwdin's projections of the states", "program": "our DFT code", "known_error": "In our tests on 61 crystals, our DFT code and VASP agreed within 0.05 eV on a centre and 1 point on a share nine times in ten, but another choice of orbitals often changes a share by 10 to 60% of itself, and typically moves a centre by 0.1 eV, or by 0.3 for an early metal's d and 0.7 for a metal's p."}, "notes": ["Our DFT code projects the states on free atoms' orbitals, made orthogonal by Löwdin's method, and our own script averages over energy, so counts and shares are approximate.", "A shell's centre is the mean energy of the middle 80% of its filled states, over all its element's atoms, and its marks are the means around their 10% and 90% points. Its count includes its share of the bonds, so a formally empty shell has one too.", "Energies are from the valence-band top, and states are counted down to −17 eV. A shell may have gaps between its marks, so its centre is a mean and needn't be a level. Weight in a distant band can pull a mark far out, and the centre too.", "The shares of the highest filled and the lowest empty state are means over any states that are degenerate with them. Those within 0.3 eV can differ, since a flatter band nearby can outweigh that state.", "These states are calculated without spin–orbit coupling, which would split Hg 5d.", "The remaining notes are on the crystal's structure and ground state.", "Without spin–orbit coupling, a narrow gap in r²SCAN+rVV10 of a compound of Sb, Te, Hg or Tl can be too wide as well as too narrow."], "caution": "Some of these results are doubtful; see the notes after them.", "values": {"filled_shells": {"Hg 5d": {"electrons_per_atom": 9.9, "centre_eV": -6.17, "lower_mark_eV": -7.0, "upper_mark_eV": -5.3}, "As 4s": {"electrons_per_atom": 1.8, "centre_eV": -10.47, "lower_mark_eV": -11.5, "upper_mark_eV": -4.7}, "As 4p": {"electrons_per_atom": 4.1, "centre_eV": -2.1, "lower_mark_eV": null, "upper_mark_eV": -0.5}, "Cl 3p": {"electrons_per_atom": 5.7, "centre_eV": -2.18, "lower_mark_eV": -4.4, "upper_mark_eV": -0.9}}, "shares_within_0.3_eV_of_the_valence_band_top_percent": {"As 4p": 76, "Hg 5d": 10, "Cl 3p": 9, "the rest": 5}, "shares_within_0.3_eV_of_the_conduction_band_bottom_percent": {"As 4s": 23, "Cl 3p": 8, "As 4p": 7, "Hg 5d": 5, "the rest": 56}, "shares_of_the_highest_filled_state_percent": {"As 4p": 80, "Hg 5d": 11, "Cl 3p": 4, "the rest": 4}, "shares_of_the_lowest_empty_state_percent": {"As 4s": 26, "Cl 3p": 8, "Hg 5d": 5, "As 4p": 1, "the rest": 60}}, "structure": {"cell": {"a": 7.08, "b": 4.727, "c": 6.628}, "sites": [["Hg", "2a", 0, 0, 0], ["Hg", "2f", 0.25, 0.5, 0.4056], ["As", "2e", 0.25, 0, 0.268], ["Cl", "2f", 0.25, 0.5, 0.8026]], "relaxed_in": "r²SCAN+rVV10", "starting_structure": "a calculated one from the Alexandria database"}, "ground_state": {"method": "r²SCAN+rVV10", "program": "our DFT code", "energy_above_hull_meV_per_atom": 30, "magnetic_order": "none"}, "notes_on_the_results": {"notes": ["Part of As 4p lies far down, among the s bands, which pull its lower mark down to −6.5 eV, so that isn't given as a value.", "At the conduction-band bottom the band is so light that few k-points lie near it, so the shares within 0.3 eV of it may be off by 10 points.", "The rest of the states lies in shells that aren't named, such as most elements' outer s, or in no orbital, as between the atoms. At the conduction-band bottom it is so large that the named shells are a poor description. Most metals' empty p shells aren't projected on, so their neighbours' counts and shares take in part of that weight.", "The remaining notes are on the crystal's structure and ground state.", "The crystal's relaxation began in space group P2_1/m with 8 atoms in the primitive cell, and ended within 0.03 Å of the higher symmetry of space group Pmma."]}, "run_times": {"this_property": ["Our DFT code, r²SCAN+rVV10 single point with density of states (8 atoms, 120 k-points, 864-point k-mesh for the density of states): 27 s on 16 vCPUs (Intel Xeon)."]}}